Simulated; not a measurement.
{"series": "Capture at the levels of Ag_In in bixbyite In₂O₃", "what_changes": "the charge", "about": "These values are gathered from the members' own records, and the series may have further members that aren't given here. A pair of members is compared in the methods that have both. The methods disagree on it if two put it in opposite orders, each by more than any stated margin, and it's otherwise too close to tell if one is within that margin. Signs are counted likewise. A percentage is null where the mean size is within the margin. Agreement between methods doesn't show that they're right.", "quantities": [{"quantity": "the level above the valence band, in eV", "methods_and_checks": ["DFT, in supercells of 120 to 224 sites, with the screened hybrid HSE06, r²SCAN with 1/ε∞ of exact exchange (DD-r²SCAN), the middle-range hybrid HISS and plain r²SCAN. Each has its own band edges and its own curves, along the line between the two charges' minima. A small v is a vacancy. HSE06's levels passed their lab check, missing 55 measured ones, mostly in Si, Ge and GaN, by 0.13 eV on average (10% of the gap), while HISS's and r²SCAN's failed it. HSE06's differences within a host missed by 0.14 eV, nearly their own mean size, its only three in oxides were about 0.4 eV too shallow, and no gate oxide or silicon nitride was checked."], "members": [{"member": "(+2/+1)", "note": "It lies on site 1 of In's 2 kinds (6 O at a mean 2.18 Å in the crystal). Its own record has further notes.", "HSE06": 0.49, "DD-r²SCAN": 0.82, "HISS": 0.72, "r²SCAN": 0.07}, {"member": "(0/-1)", "note": "It lies on site 2 of In's 2 kinds (6 O at a mean 2.19 Å in the crystal).", "HSE06": 1.91, "DD-r²SCAN": 2.23, "HISS": 2.15, "r²SCAN": 1.46}], "agreement": {"margin": 0.03, "all methods": {"on_each_member's_sign": {"disagree": 0}, "on_each_pair's_order": {"disagree": 0}}, "DD-r²SCAN against HSE06": {"on_each_member's_sign": {"disagree": 0}, "on_each_pair's_order": {"disagree": 0}, "mean_difference": 0.325, "mean_absolute_difference_as_percent_of_the_mean_size": 27.1, "mean_absolute_difference_in_changes_between_members_as_percent_of_their_mean_size": 0.7}, "HISS against HSE06": {"on_each_member's_sign": {"disagree": 0}, "on_each_pair's_order": {"disagree": 0}, "mean_difference": 0.235, "mean_absolute_difference_as_percent_of_the_mean_size": 19.6, "mean_absolute_difference_in_changes_between_members_as_percent_of_their_mean_size": 0.7}, "r²SCAN against HSE06": {"on_each_member's_sign": {"disagree": 0}, "on_each_pair's_order": {"disagree": 0}, "mean_difference": -0.435, "mean_absolute_difference_as_percent_of_the_mean_size": 36.2, "mean_absolute_difference_in_changes_between_members_as_percent_of_their_mean_size": 2.1}}}, {"quantity": "the mean of the two charges' relaxation energies, in eV", "methods_and_checks": ["DFT, in supercells of 120 to 224 sites, with the screened hybrid HSE06, r²SCAN with 1/ε∞ of exact exchange (DD-r²SCAN), the middle-range hybrid HISS and plain r²SCAN. Each has its own band edges and its own curves, along the line between the two charges' minima. A small v is a vacancy. These missed their lab check: 20 in HSE06, mostly in GaN, were too large by 0.17 eV on average (53% of their mean), as an offset and not a factor, though changes within a host were good to 28%."], "members": [{"member": "(+2/+1)", "note": "It lies on site 1 of In's 2 kinds (6 O at a mean 2.18 Å in the crystal). Its own record has further notes.", "HSE06": 0.92, "DD-r²SCAN": 0.97, "HISS": 1.08, "r²SCAN": 0.68}, {"member": "(0/-1)", "note": "It lies on site 2 of In's 2 kinds (6 O at a mean 2.19 Å in the crystal).", "DD-r²SCAN": 1.06, "HISS": 1.19, "r²SCAN": 0.82}]}, {"quantity": "the classical barrier to capturing an electron, in eV, where the level is in the gap and the curves give one under 2.5", "methods_and_checks": ["DFT, in supercells of 120 to 224 sites, with the screened hybrid HSE06, r²SCAN with 1/ε∞ of exact exchange (DD-r²SCAN), the middle-range hybrid HISS and plain r²SCAN. Each has its own band edges and its own curves, along the line between the two charges' minima. A small v is a vacancy. These missed their lab check: half of 16 in HSE06 were 0.12 to 2.3 eV where the measured activation energy is under 0.09, so a high one doesn't show that the real capture is slow."], "members": [{"member": "(+2/+1)", "note": "It lies on site 1 of In's 2 kinds (6 O at a mean 2.18 Å in the crystal). Its own record has further notes. HSE06's, DD-r²SCAN's, HISS's and r²SCAN's rest on an extended curve."}, {"member": "(0/-1)", "note": "It lies on site 2 of In's 2 kinds (6 O at a mean 2.19 Å in the crystal).", "HSE06": 0.03, "DD-r²SCAN": 0.01, "HISS": 0.0}]}, {"quantity": "the classical barrier to capturing a hole, in eV, where the level is in the gap and the curves give one under 2.5", "methods_and_checks": ["DFT, in supercells of 120 to 224 sites, with the screened hybrid HSE06, r²SCAN with 1/ε∞ of exact exchange (DD-r²SCAN), the middle-range hybrid HISS and plain r²SCAN. Each has its own band edges and its own curves, along the line between the two charges' minima. A small v is a vacancy. These missed their lab check: half of 16 in HSE06 were 0.12 to 2.3 eV where the measured activation energy is under 0.09, so a high one doesn't show that the real capture is slow."], "members": [{"member": "(+2/+1)", "note": "It lies on site 1 of In's 2 kinds (6 O at a mean 2.18 Å in the crystal). Its own record has further notes.", "HSE06": 0.05, "DD-r²SCAN": 0.0, "HISS": 0.03}, {"member": "(0/-1)", "note": "It lies on site 2 of In's 2 kinds (6 O at a mean 2.19 Å in the crystal)."}]}]}